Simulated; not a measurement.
{"formula": "Zn4P6N12S", "space_group": "I-43m", "property": "spin–orbit splittings at the band edges", "method": {"name": "r²SCAN with spin–orbit coupling", "program": "dft", "known_error": "In our tests on 11 semiconductors with no atom heavier than tellurium, r²SCAN's split-off energies were typically 5% under the measured ones (in Carrier and Wei, arXiv:cond-mat/0403409), while its gaps are usually too narrow, and its spin splittings have had only one test against measurement (Sakano et al., arXiv:1205.3005)."}, "notes": ["The bands, and so the gap, were made self-consistent with spin–orbit coupling, with no atom moved.", "The remaining notes are on the crystal's structure and ground state.", "The gap in r²SCAN is typically 20 to 30% too narrow, by our tests."], "values": {"r²SCAN_gap_without_the_coupling_eV": 4.79, "r²SCAN_gap_with_the_coupling_eV": 4.79, "valence_top_at": "N", "conduction_bottom_at": "Γ", "valence_spin_splitting_meV": 0, "valence_spin_splitting_coefficient_α_eV_Å": "under 0.05", "conduction_spin_splitting_meV": 0, "conduction_spin_splitting_coefficient_α_eV_Å": "under 0.05"}, "structure": {"cell": {"a": 8.177}, "sites": [["Zn", "8c", 0.1658, 0.1658, 0.1658], ["P", "12d", 0.25, 0.5, 0], ["N", "24g", 0.1402, 0.1402, 0.41], ["S", "2a", 0, 0, 0]], "relaxed_in": "r²SCAN", "starting_structure": "a calculated one from the Materials Project"}, "ground_state": {"method": "r²SCAN", "program": "dft", "energy_above_hull_meV_per_atom": 0, "magnetic_order": "none"}, "notes_on_the_results": {"notes": ["Without the coupling, neither edge is a threefold level that lies clear of the other bands, so no split-off energy is given.", "Spins at the valence edge: the band's two branches lie within 1 meV of each other. Near N they have no splitting that is linear in k, or one with a coefficient under 0.05 eV Å.", "Spins at the conduction edge: the band's two branches lie within 1 meV of each other. Near Γ they have no splitting that is linear in k, or one with a coefficient under 0.05 eV Å."]}, "run_times": {"this_property": ["r²SCAN+SOC single point with band energies (23 atoms, 32 k-points, with a search for the band edges): 87 s on 16 vCPUs (AMD EPYC)."]}}